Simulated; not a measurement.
{"formula": "CaAgF4", "space_group": "I4_1/a", "property": "orbital make-up of the electronic states", "method": {"name": "r²SCAN, with Löwdin's projections of the states", "program": "our DFT code", "known_error": "In our tests on 61 crystals, our DFT code and VASP agreed within 0.05 eV on a centre and 1 point on a share nine times in ten, but another choice of orbitals often changes a share by 10 to 60% of itself, and typically moves a centre by 0.1 eV, or by 0.3 for an early metal's d and 0.7 for a metal's p."}, "notes": ["Our DFT code projects the states on free atoms' orbitals, made orthogonal by Löwdin's method, and our own script averages over energy, so counts and shares are approximate.", "A shell's centre is the mean energy of the middle 80% of its filled states, over all its element's atoms, and its marks are the means around their 10% and 90% points. Its count includes its share of the bonds, so a formally empty shell has one too.", "What a shell has below the lowest energy that is counted, as in the 2s bands of N, O and F, is left out, so its count can be short.", "Energies are from the valence-band top, and states are counted down to −12 eV. A shell may have gaps between its marks, so its centre is a mean and needn't be a level. Weight in a distant band can pull a mark far out, and the centre too.", "The shares of the highest filled and the lowest empty state are means over any states that are degenerate with them. Those within 0.3 eV can differ, since a flatter band nearby can outweigh that state.", "The rest of the states lies in shells that aren't named, such as most elements' outer s, or in no orbital, as between the atoms. Most metals' empty p shells aren't projected on, so their neighbours' counts and shares take in part of that weight.", "The empty d shell of Ca is projected on for the shares, and not for the counts.", "The d shell of Ca is wide enough to take in part of the neighbours' states, so its weight in the filled states can be too high.", "The remaining notes are on the crystal's structure and ground state.", "r²SCAN can choose the wrong magnetic order, or give one to a crystal that really has none."], "caution": "The crystal's structure or ground state is in some doubt; see the notes after the results.", "structure": {"origin_choice": 2, "cell": {"a": 5.746, "c": 9.853}, "sites": [["Ag", "4a", 0, 0.25, 0.125], ["Ca", "4b", 0, 0.25, 0.625], ["F", "16f", 0.1497, 0.073, 0.8292]], "relaxed_in": "r²SCAN", "starting_structure": "a calculated one from the Alexandria database"}, "values": {"filled_shells": {"Ag 4d": {"electrons_per_atom": 9.3, "centre_eV": -2.26, "lower_mark_eV": -4.4, "upper_mark_eV": -0.7}, "F 2p": {"electrons_per_atom": 5.7, "centre_eV": -2.54, "lower_mark_eV": -4.2, "upper_mark_eV": -0.9}}, "shares_within_0.3_eV_of_the_valence_band_top_percent": {"F 2p": 52, "Ag 4d": 44, "Ca 3d": 1, "the rest": 2}, "shares_within_0.3_eV_of_the_conduction_band_bottom_percent": {"Ag 4d": 57, "F 2p": 39, "Ca 3d": 1, "the rest": 3}, "shares_of_the_highest_filled_state_percent": {"F 2p": 55, "Ag 4d": 42, "Ca 3d": 1, "the rest": 2}, "shares_of_the_lowest_empty_state_percent": {"Ag 4d": 59, "F 2p": 36, "Ca 3d": 2, "the rest": 3}}, "ground_state": {"method": "r²SCAN", "program": "our DFT code", "energy_above_hull_meV_per_atom": 86, "magnetic_order": "antiferromagnetic"}, "notes_on_the_results": {"notes": ["The remaining notes are on the crystal's structure and ground state.", "The crystal lies 86 meV per atom above another structure of this formula, one built by analogy with a form of CaCuF₄, in space group I4/mcm.", "Without a U, the gap in r²SCAN of a compound with moments on an open d shell can be several times too narrow."]}, "run_times": {"this_property": ["Our DFT code, r²SCAN single point with density of states, 2 runs (12 atoms, 5×5×5 k-mesh, 11×11×11 k-mesh for the density of states, spin-polarised): 53 to 59 s each on 16 vCPUs (Intel Xeon).", "Of these, the runs added for the analysis of the shells (methods run: r²SCAN) used 16 vCPU-minutes.", "Of these, the runs added for the analysis of the band edges (methods run: r²SCAN) used 14 vCPU-minutes.", "A calculation may also rest on runs that weren't added for it."]}}